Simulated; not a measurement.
{"formula": "PdPt4Au2", "space_group": "Cmmm", "property": "Bader charges", "method": {"name": "r²SCAN, with Bader's analysis of the density", "program": "our DFT code", "known_error": "In our tests on over 100 crystals, our DFT code's and VASP's mean charges of an element differed by 0.01 e in the median, and by about 0.3 e at most, in perchlorates, where our DFT code's match a calculation with all the electrons."}, "notes": ["A Bader charge is not an oxidation state: in a salt it's usually smaller, and in an alloy it also counts how the atoms share the space.", "Our own script averages the atoms' charges, and gives any maximum of the density on a bond between two like atoms of a non-metal or metalloid to those atoms.", "Electrons between the atoms, as in an electride, count as an atom's unless the density has a maximum there.", "The values leave out spin–orbit coupling."], "values": {"mean_charges_e": {"Pd": 0.14, "Pt": -0.04, "Au": 0.02}, "mean_basin_volumes_Å3": {"Pd": 13.8, "Pt": 15.8, "Au": 17.6}}, "structure": {"cell": {"a": 2.794, "b": 28.907, "c": 2.781}, "sites": [["Pd", "2a", 0, 0, 0], ["Pt", "4i", 0, 0.1347, 0], ["Pt", "4j", 0, 0.4331, 0.5], ["Au", "4j", 0, 0.2922, 0.5]], "relaxed_in": "r²SCAN", "starting_structure": "a calculated one from the Alexandria database"}, "ground_state": {"method": "r²SCAN", "program": "our DFT code", "energy_above_hull_meV_per_atom": 67, "magnetic_order": "none"}, "run_times": {"this_property": ["Our DFT code, r²SCAN single point with Bader charges (7 atoms, 784 k-points): 36 s on 4 vCPUs (AMD EPYC)."]}}